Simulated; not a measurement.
{"formula": "CsPd2F5", "space_group": "Imma", "property": "Bader charges", "method": {"name": "r²SCAN, with Bader's analysis of the density", "program": "our DFT code", "known_error": "In our tests on over 100 crystals, our DFT code's and VASP's mean charges of an element differed by 0.01 e in the median, and by about 0.3 e at most, in perchlorates, where our DFT code's match a calculation with all the electrons."}, "notes": ["Sites are numbered by element in the order of the structure's list, and are given only where an element's atoms differ by 0.05 e or more.", "A Bader charge is not an oxidation state: in a salt it's usually smaller, and in an alloy it also counts how the atoms share the space.", "Our own script averages the atoms' charges, and gives any maximum of the density on a bond between two like atoms of a non-metal or metalloid to those atoms.", "The remaining notes are on the crystal's structure and ground state.", "r²SCAN can choose the wrong magnetic order, or give one to a crystal that really has none."], "caution": "The crystal's structure or ground state is in some doubt; see the notes after the results.", "structure": {"cell": {"a": 6.47, "b": 7.925, "c": 10.732}, "sites": [["Cs", "4e", 0, 0.25, 0.6105], ["Pd", "4a", 0, 0, 0], ["Pd", "4c", 0.25, 0.25, 0.25], ["F", "4e", 0, 0.25, 0.9174], ["F", "16j", 0.2542, 0.0736, 0.1204]], "relaxed_in": "r²SCAN", "starting_structure": "a measured one from the Crystallography Open Database"}, "values": {"mean_charges_e": {"Cs": 0.94, "Pd": 1.21, "F": -0.67}, "charges_of_unlike_sites_e": {"Pd1": 1.32, "Pd2": 1.1, "F1": -0.72, "F2": -0.66}, "mean_basin_volumes_Å3": {"Cs": 34.7, "Pd": 16.1, "F": 14.1}}, "ground_state": {"method": "r²SCAN", "program": "our DFT code", "energy_above_hull_meV_per_atom": 0, "magnetic_order": "antiferromagnetic"}, "notes_on_the_results": {"notes": ["The remaining notes are on the crystal's structure and ground state.", "Without a U, the gap in r²SCAN of a compound with moments on an open d shell can be several times too narrow."]}, "run_times": {"this_property": ["Our DFT code, r²SCAN single point with Bader charges (16 atoms, 144 k-points, spin-polarised): 29 s on 16 vCPUs (AMD EPYC)."]}}